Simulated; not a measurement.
{"formula": "ScW2Mo3", "space_group": "P4/mmm", "property": "electric field gradients and quadrupole couplings", "method": {"name": "r²SCAN", "program": "dft", "known_error": "In our tests on 74 crystals, 83 quadrupole couplings of various elements lay typically 10% from the measured ones, and within 25% four times in five, though small ones can be far off."}, "notes": ["The gradients are for atoms at rest. Vzz is the tensor's principal value of largest size. A coupling is the size of eQVzz/h, for the isotope's tabulated quadrupole moment Q (Stone, IAEA, INDC(NDS)-0833, 2021). A site's number counts its element's sites in the structure's order.", "Spin–orbit coupling is left out, which can move the gradients at and beside W. In our tests it moved some heavy elements' by next to nothing, and Bi's in Bi₂Se₃ by over half.", "We haven't compared a gradient at W with measurement, so the known error doesn't cover it."], "caution": "Some of these results are doubtful; see the notes after them.", "values": {"sites": {"Sc": {"Vzz_1e21_V_per_m2": -0.13, "asymmetry": 0.0, "Vzz_axis": "along c", "isotope": "45Sc", "quadrupole_coupling_size_MHz": 0.708, "highest_NQR_line_MHz": 0.152}, "W": {"Vzz_1e21_V_per_m2": -2.26, "asymmetry": 0.0}, "Mo1": {"Vzz_1e21_V_per_m2": -2.1, "asymmetry": 0.0, "isotope": "95Mo", "quadrupole_coupling_size_MHz": 1.12, "highest_NQR_line_MHz": 0.335}, "Mo2": {"Vzz_1e21_V_per_m2": 3.6, "asymmetry": 0.0, "isotope": "95Mo", "quadrupole_coupling_size_MHz": 1.92, "highest_NQR_line_MHz": 0.575}}}, "structure": {"cell": {"a": 3.172, "c": 9.848}, "sites": [["Sc", "1a", 0, 0, 0], ["W", "2g", 0, 0, 0.3375], ["Mo", "1d", 0.5, 0.5, 0.5], ["Mo", "2h", 0.5, 0.5, 0.1871]], "relaxed_in": "r²SCAN", "starting_structure": "a calculated one from the Alexandria database"}, "ground_state": {"method": "r²SCAN", "program": "dft", "energy_above_hull_meV_per_atom": 81, "magnetic_order": "none"}, "notes_on_the_results": {"notes": ["At Sc, a coarser mesh of k-points changes the gradient by 26%.", "At W, Mo1 and Mo2, a coarser mesh of k-points may change the gradient by up to a quarter, or by 0.04 × 10²¹ V/m² where it is small."]}, "run_times": {"this_property": ["r²SCAN single point with electric field gradients (6 atoms, 3,888 k-points): 11 s on 16 vCPUs (AMD EPYC).", "r²SCAN single point with electric field gradients (6 atoms, 1,960 k-points): 19 s on 4 vCPUs (AMD EPYC).", "Together these used 4.2 vCPU-minutes."]}}